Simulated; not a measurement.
{"formula": "CsLuF4", "space_group": "Cmcm", "property": "spin–orbit splittings at the band edges", "method": {"name": "r²SCAN with spin–orbit coupling", "program": "dft", "known_error": "In our tests on 11 semiconductors with no atom heavier than tellurium, r²SCAN's split-off energies were typically 5% under the measured ones (in Carrier and Wei, arXiv:cond-mat/0403409), while its gaps are usually too narrow, and its spin splittings have had only one test against measurement (Sakano et al., arXiv:1205.3005)."}, "notes": ["The bands, and so the gap, were made self-consistent with spin–orbit coupling, with no atom moved.", "The crystal has an inversion, which with time reversal keeps every level twofold, so no band's spins are split.", "r²SCAN puts lutetium's filled 4f level too high, so it may form the valence top here or mix into it, where a real crystal's doesn't.", "The remaining notes are on the crystal's structure and ground state.", "r²SCAN puts Lu's filled 4f levels above fluorine's 2p band, so a fluoride's gap can be too narrow in r²SCAN. In our tests two Lu fluorides' gaps lay 1.2 to 1.3 eV under those with Y in place of Lu, against 0.2 to 0.3 in HSE06.", "The gap of a halide in r²SCAN is typically 25 to 35% too narrow, by our tests."], "structure": {"cell": {"a": 4.315, "b": 14.035, "c": 8.429}, "sites": [["Cs", "4c", 0, 0.268, 0.25], ["Lu", "4a", 0, 0, 0], ["F", "4b", 0, 0.5, 0], ["F", "4c", 0, 0.0329, 0.25], ["F", "8f", 0, 0.1466, 0.5482]], "relaxed_in": "r²SCAN", "starting_structure": "a calculated one, made by putting other elements into a structure from the Materials Project or the Crystallography Open Database and relaxing it with the learned potential PET-OMat"}, "values": {"r²SCAN_gap_without_the_coupling_eV": 6.29, "r²SCAN_gap_with_the_coupling_eV": 5.75, "valence_top_at": "Γ", "conduction_bottom_at": "Γ", "valence_spin_splitting_meV": 0, "valence_spin_splitting_coefficient_α_eV_Å": 0, "conduction_spin_splitting_meV": 0, "conduction_spin_splitting_coefficient_α_eV_Å": 0}, "ground_state": {"method": "r²SCAN", "program": "dft", "energy_above_hull_meV_per_atom": 35, "magnetic_order": "none"}, "notes_on_the_results": {"notes": ["Without the coupling, neither edge is a threefold level that lies clear of the other bands, so no split-off energy is given."]}, "run_times": {"this_property": ["r²SCAN+SOC single point with band energies (12 atoms, 48 k-points, with a search for the band edges over many further k-points): 22 s on 16 vCPUs (Intel Xeon)."]}}